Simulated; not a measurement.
{"formula": "Fr2SrTa2O7", "space_group": "I4/mmm", "property": "spin–orbit splittings at the band edges", "method": {"name": "r²SCAN with spin–orbit coupling", "program": "dft", "known_error": "In our tests on 11 semiconductors with no atom heavier than tellurium, r²SCAN's split-off energies were typically 5% under the measured ones (in Carrier and Wei, arXiv:cond-mat/0403409), while its gaps are usually too narrow, and its spin splittings have had only one test against measurement (Sakano et al., arXiv:1205.3005)."}, "notes": ["The bands, and so the gap, were made self-consistent with spin–orbit coupling, with no atom moved.", "The crystal has an inversion, which with time reversal keeps every level twofold, so no band's spins are split.", "Coordinates of k are in the reciprocal axes of the conventional cell.", "The remaining notes are on the crystal's structure and ground state.", "Nearly all the compounds of Fr from which the hull is built are copies of like elements' compounds, so a missing competing phase is likelier than usual.", "The gap in r²SCAN is typically 20 to 30% too narrow, by our tests."], "values": {"r²SCAN_gap_without_the_coupling_eV": 2.58, "r²SCAN_gap_with_the_coupling_eV": 2.55, "valence_top_at": "zone-boundary point k = (0.5, 0.5, 0)", "conduction_bottom_at": "zone-boundary point k = (0, 0, 1)", "valence_spin_splitting_meV": 0, "valence_spin_splitting_coefficient_α_eV_Å": 0, "conduction_spin_splitting_meV": 0, "conduction_spin_splitting_coefficient_α_eV_Å": 0}, "structure": {"cell": {"a": 4.017, "c": 25.397}, "sites": [["Fr", "4e", 0, 0, 0.1875], ["Sr", "2a", 0, 0, 0], ["Ta", "4e", 0, 0, 0.4181], ["O", "2b", 0, 0, 0.5], ["O", "4e", 0, 0, 0.3451], ["O", "8g", 0, 0.5, 0.0746]], "relaxed_in": "r²SCAN", "starting_structure": "a guess, made by putting other elements into another crystal's structure, with its cell estimated from like compounds, by learned potentials and a fit to DFT's volumes"}, "ground_state": {"method": "r²SCAN", "program": "dft", "energy_above_hull_meV_per_atom": 0, "magnetic_order": "none"}, "notes_on_the_results": {"notes": ["Without the coupling, neither edge is a threefold level that lies clear of the other bands, so no split-off energy is given."]}, "run_times": {"this_property": ["r²SCAN+SOC single point with band energies (12 atoms, 49 k-points, with a search for the band edges over many further k-points): 1.7 min on 16 vCPUs (Intel Xeon)."]}}